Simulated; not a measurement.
{"formula": "Ti12ZnAl3", "space_group": "P4/mmm", "property": "Bader charges", "method": {"name": "r²SCAN, with Bader's analysis of the density", "program": "our DFT code", "known_error": "In our tests on over 100 crystals, our DFT code's and VASP's mean charges of an element differed by 0.01 e in the median, and by about 0.3 e at most, in perchlorates, where our DFT code's match a calculation with all the electrons."}, "notes": ["A Bader charge is not an oxidation state: in a salt it's usually smaller, and in an alloy it also counts how the atoms share the space.", "Our own script averages the atoms' charges, and gives any maximum of the density on a bond between two like atoms of a non-metal or metalloid to those atoms.", "Electrons between the atoms, as in an electride, count as an atom's unless the density has a maximum there."], "caution": "The crystal's structure or ground state is in some doubt; see the notes after the results.", "values": {"mean_charges_e": {"Ti": 0.47, "Zn": -1.56, "Al": -1.37}, "mean_basin_volumes_Å3": {"Ti": 14.6, "Zn": 21.7, "Al": 22.3}}, "structure": {"cell": {"a": 4.048, "c": 16.091}, "sites": [["Ti", "1a", 0, 0, 0], ["Ti", "1b", 0, 0, 0.5], ["Ti", "2g", 0, 0, 0.2476], ["Ti", "4i", 0, 0.5, 0.1241], ["Ti", "4i", 0, 0.5, 0.3746], ["Zn", "1c", 0.5, 0.5, 0], ["Al", "1d", 0.5, 0.5, 0.5], ["Al", "2h", 0.5, 0.5, 0.2485]], "relaxed_in": "r²SCAN", "starting_structure": "a calculated one from the Alexandria database"}, "ground_state": {"method": "r²SCAN", "program": "our DFT code", "energy_above_hull_meV_per_atom": 23, "magnetic_order": "antiferromagnetic"}, "notes_on_the_results": {"notes": ["The remaining notes are on the crystal's structure and ground state.", "DFT often gives a metal weak moments that the real one lacks, so this one's may not be real."]}, "run_times": {"this_property": ["Our DFT code, r²SCAN single point with Bader charges (16 atoms, 864 k-points, spin-polarised): 2.1 min on 16 vCPUs (AMD EPYC)."]}}